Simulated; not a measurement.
{"formula": "Pu2ClF6", "space_group": "Immm", "property": "magnetic ground state among collinear orders", "method": {"name": "r²SCAN+U (U = 1 eV on Pu)", "program": "dft", "known_error": "Our tests don't give its error for the magnetic order of a compound of Np or Pu, and it can choose the wrong order, or give one to a crystal that really has none."}, "notes": ["The moments are spins alone, and a site's is that within a sphere whose radius is about 0.4 of its atom's shortest bond.", "The values with spin–orbit coupling rest on a further run, with no atom moved and the spins started along c. All the others leave it out. A small change in an actinide's spin doesn't show that the coupling matters little.", "The polarisation is averaged over about 0.1 eV.", "The moments on plutonium are the spins alone, without the orbital moment, which opposes the spin and is usually as large or larger. The real moments on plutonium, and their order, may be quite different, or they may vanish."], "caution": "Some of these results are doubtful; see the notes after them.", "values": {"magnetic_order": "ferromagnetic", "kind_of_order_is_decided_in_this_method": false, "net_moment_μB_per_formula_unit": 9.0, "magnetisation_T": 0.76, "site_moments_μB": {"Pu": 4.03, "Cl": -0.04}, "spin_polarisation_at_fermi_level_percent": 100, "whole_band_gap_of_the_insulating_spin_eV": 4.04, "with_spin_orbit": {"sizes_of_spin_moments_μB": {"Pu": 3.86}, "net_spin_moment_μB_per_formula_unit": 8.67}, "without_it_on_the_same_k_points": {"sizes_of_spin_moments_μB": {"Pu": 4.03}, "net_spin_moment_μB_per_formula_unit": 9.0}, "list_of_orders": [{"order": "parallel spins", "energy_meV_per_magnetic_atom": 0}, {"order": "spins opposed in none of the Pu–Pu pairs at 3.86 Å, all at 4.11 Å, half at 4.23 Å, none at 5.42 Å and none at 7.22 Å", "energy_meV_per_magnetic_atom": 1.7}, {"order": "spins opposed in none of the Pu–Pu pairs at 3.86 Å, none at 4.11 Å, all at 4.23 Å, none at 5.42 Å and none at 7.22 Å", "energy_meV_per_magnetic_atom": 1.7}, {"order": "spins opposed in none of the Pu–Pu pairs at 3.86 Å, all at 4.11 Å, half at 4.23 Å, none at 5.42 Å and all at 7.22 Å", "energy_meV_per_magnetic_atom": 1.8}, {"order": "spins opposed in none of the Pu–Pu pairs at 3.86 Å, none at 4.11 Å, half at 4.23 Å, all at 5.42 Å and all at 7.22 Å", "energy_meV_per_magnetic_atom": 19.6}]}, "structure": {"cell": {"a": 4.11, "b": 7.22, "c": 9.284}, "sites": [["Pu", "4i", 0, 0, 0.2919], ["Cl", "2a", 0, 0, 0], ["F", "4h", 0, 0.1682, 0.5], ["F", "8l", 0, 0.3328, 0.2164]], "relaxed_in": "r²SCAN+U (U = 1 eV on Pu)", "starting_structure": "a calculated one from the Alexandria database"}, "ground_state": {"method": "r²SCAN+U", "program": "dft", "energy_above_hull_meV_per_atom": 25}, "notes_on_the_results": {"notes": ["By their coarse meshes of k-points, the list's energies can be several meV off.", "The magnetic order is undecided, since the lowest states are too close to rank with confidence. One of them has opposed spins and no net moment, and the values are for another. The pairs that Cl bridges at over 140° are Pu–Cl–Pu at 5.42 Å (180°).", "This is the lowest state found from ten collinear starts. The list's distances and energies, per Pu, are from rougher runs with fewer k-points, on the structure relaxed from parallel spins. With the full k-points, and relaxed only where that promised a gain, the best other state (spins opposed in none of the pairs at 3.86 Å, none at 4.11 Å, all at 4.23 Å, none at 5.42 Å and none at 7.22 Å) lies 1.8 meV per Pu higher. The list leaves out further states, from +3.5 up.", "An order of the f orbitals shifts atoms by up to 0.05 Å, which is averaged out in the structure that is given. Before that averaging, Pu has 8 F at 2.28 to 2.53 Å.", "The electrons with a U may settle in several states, and this is the lowest that a search found in this cell. The orbitals with a U have less symmetry than the starting structure, and the atoms were free to follow. A run that starts from free atoms' orbitals, with high parallel spins, ends instead in another metallic state. That lies 10 meV per atom above the lowest state that a search of the orbitals finds, with both on a starting guess that a learned potential had relaxed and DFT hadn't.", "It is a half-metal, with its gap in the minority spin.", "The crystal comes out as a metal with its U, which suits insulators: a U favours moments, and an order of charges or orbitals that would open a gap can be missed."]}}